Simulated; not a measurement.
{"formula": "BaMgTl", "space_group": "P4/nmm", "property": "optical response and colour of a metal", "method": {"name": "r²SCAN", "program": "dft", "known_error": "In our tests on 21 metals, its reflectance near 633 nm missed the measured one by 4 percentage points in the median, but by 19 to 28 in copper, TiN and AuAl₂, and in an earlier test by 38 in VN."}, "notes": ["The spectrum is that of independent particles, without local fields or spin–orbit coupling. The free electrons' damping isn't calculated, but taken as 0.1 eV. The transitions between bands are smeared by 0.1 eV, and their lifetimes, which would smooth peaks and dips, are left out.", "A reflectance is a flat surface's at normal incidence, and the colour is that of its mirror reflection in daylight. They and ε are means over polarisations. The film is free-standing and has that mean ε, and the sunlight is AM1.5G. The sphere is far smaller than the wavelength, and a value for a range is a mean over photon energy. The dip is the lowest clear local minimum from 390 to 750 nm, and its place is only rough.", "The lowest plasmon is taken as the first energy at which ε₁ rises through zero with an ε₂ under 2, or under 5 if that zero is sharp. The strongest peak of energy loss can lie far higher. Over 8 eV ε₁ often grazes zero, so the plasmon can be many eV wide, and another zero could have counted. Its energy hasn't been tested against measurement."], "structure": {"origin_choice": 2, "cell": {"a": 4.983, "c": 8.267}, "sites": [["Ba", "2c", 0.25, 0.25, 0.3318], ["Mg", "2a", 0.75, 0.25, 0], ["Tl", "2c", 0.25, 0.25, 0.7904]], "relaxed_in": "r²SCAN", "starting_structure": "a calculated one from the Open Quantum Materials Database"}, "values": {"unscreened_plasma_energy_of_free_electrons_eV": 3.25, "least_unscreened_plasma_energy_over_polarisations_eV": 1.09, "polarisation_of_plasmon_and_onset": "across c", "lowest_plasmon_eV": 9.36, "interband_onset_eV": null, "reflectance_percent": {"450 nm": 54, "550 nm": 44, "633 nm": 49, "650 nm": 49}, "permittivity_at_633_nm": {"ε1": 1.4, "ε2": 14}, "dip_in_reflectance": {"wavelength_nm": 500, "reflectance_percent": 39}, "interband_ε2": {"0.5 eV": 24, "0.75 eV": 24, "1 eV": 12, "1.25 eV": 18, "1.5 eV": 24, "2 eV": 14, "3 eV": 13, "5 eV": 3.6}, "colour_CIELAB": {"L*": 73, "a*": 9, "b*": -7, "C*": 11}, "sunlight_absorbed_by_an_opaque_piece_percent": 48, "daylight_through_a_10_nm_film_percent": 33, "width_of_hyperbolic_range_eV": 0.15, "absorption_of_a_small_sphere_in_water_um2_per_um3": {"400 to 700 nm": 18, "700 to 1350 nm": 7.1}, "mean_interband_ε2_from_800_to_2500_nm": 20}, "ground_state": {"method": "r²SCAN", "program": "dft", "energy_above_hull_meV_per_atom": 0, "magnetic_order": "none"}, "notes_on_the_results": {"notes": ["The free electrons' plasma energy is 3.25 eV (3.9 across c and 1.1 along c). The plasmon is given for light polarised across c, where the crystal conducts best. That polarisation's ε₁ first rises through zero at 1.13 eV, but with an ε₂ of 12 that is too damped to count as a plasmon. The lowest zero that is sharp, or has little loss, is the plasmon at 9.36 eV.", "Up to 8 eV, the mean ε₂ of the transitions between bands has local peaks of 26 at 0.6 eV, 25 at 1.4 eV and 20 at 2.7 eV. For light polarised across c, the ε₂ of the transitions between bands is already over 1 at 0.3 eV, the lowest energy that is looked at, so no onset is given. A clear window, in which it stays under 1 just above the plasmon, is looked for only where the plasmon lies under 5 eV.", "At 633 nm, by axis, ε is −2.1 + 12i across c and 8.3 + 19i along c.", "Between 0.5 and 5 eV, a small sphere of it in water absorbs with its most prominent peak at 2.35 eV, where its cross-section for each volume is 19 μm² per μm³ and ε is 1.1 + 9.2i for the polarisation that absorbs most. By 5 eV that cross-section has risen further, to 158. The sphere's plasmon needs ε₁ near −3.5 and a small ε₂.", "From 0.3 eV, the lowest energy that is looked at, to 0.45 eV the crystal is hyperbolic: ε₁ is negative for one polarisation and positive for another, and in both larger in size than ε₂. The loss matters least at 0.33 eV, where ε is −96 + 65i across c and 20 + 13i along c. Its upper end is set by the negative ε₁, and just beyond it ε is −42 + 43i across c."]}, "run_times": {"this_property": ["r²SCAN single point with independent-particle optics (6 atoms, 294 k-points, 147-point k-mesh for the optics, 99 bands, k·p interpolation between the k-points): 24 s on 4 vCPUs (AMD EPYC)."]}}